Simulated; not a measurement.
{"formula": "CH2ClF", "space_group": "P2_1", "property": "band gap under pressure", "method": {"name": "r²SCAN+rVV10, from cells of slightly less and more volume with the shape and atoms relaxed, at 0 K", "program": "dft", "known_error": "In our tests of r²SCAN on nine mostly stiff crystals without moments, the gap's dE/d ln V was on average 1.0 eV from the measured one and its dE/dP 7 meV per GPa, though a soft crystal's error per GPa can be many times that."}, "notes": ["Its molecules, chains or layers are only weakly bound to one another, so the modulus, and any slope per GPa, is rough.", "The remaining notes are on the crystal's structure and ground state.", "In a crystal of molecules, the gap in r²SCAN+rVV10 was typically 35 to 45% narrower than by G₀W₀ in our tests."], "caution": "Some of these results are doubtful; see the notes after them.", "structure": {"cell": {"a": 4.968, "b": 4.024, "c": 6.625, "beta": 108.79}, "sites": [["C", "2a", 0.1478, 0, 0.3097], ["H", "2a", 0.0772, 0.4475, 0.7636], ["H", "2a", 0.1962, 0.2617, 0.3418], ["Cl", "2a", 0.3272, 0.8629, 0.1311], ["F", "2a", 0.2484, 0.825, 0.4969]], "relaxed_in": "r²SCAN+rVV10", "starting_structure": "a measured one from the Crystallography Open Database"}, "values": {"gap_slope_with_pressure_meV_per_GPa": 22.5, "gap_slope_with_log_volume_eV": -0.21, "least_direct_gap_slope_with_log_volume_eV": -0.12, "hydrostatic_bulk_modulus_GPa": 9.5}, "ground_state": {"method": "r²SCAN+rVV10", "program": "dft", "energy_above_hull_meV_per_atom": 229, "band_gap_eV": 6.55, "magnetic_order": "none"}, "notes_on_the_results": {"notes": ["With 2% less and more volume (steps of 0.02 in ln V), and the shape and atoms relaxed, the pressure changes by +0.21 and −0.18 GPa, which is a bulk modulus of 9.5 GPa. Each 1% of volume changes a by 0.21%, b by 0.44% and c by 0.33%, and the angles too.", "The r²SCAN+rVV10 gap changes by +5 meV when squeezed and by −3 meV when stretched, so dE/d ln V is −0.21 eV and dE/dP is 22.5 meV per GPa.", "The least direct gap changes by +3 meV when squeezed and by −2 meV when stretched, so its dE/d ln V is −0.12 eV and its dE/dP is 12.6 meV per GPa.", "A slope of under 1 eV in the volume is within the method's error, so even its sign is unsure.", "The remaining notes are on the crystal's structure and ground state.", "Its volume ends 6% smaller than in the measured structure from which it began. The calculation leaves out thermal and zero-point expansion."]}, "run_times": {"this_property": ["r²SCAN+rVV10 relaxation in a fixed cell, 7 runs (10 atoms, 288 k-points): from 5 s (2 steps) to 30 s (7 steps) on 16 vCPUs, summing to 98 s.", "r²SCAN+rVV10 single point with band energies, 3 runs (10 atoms, 72 k-points): from 12 s (bands at 86 k-points) to 16 s (bands at 72 k-points) on 4 vCPUs (Intel Xeon), summing to 41 s.", "Together these used 29 vCPU-minutes."]}}